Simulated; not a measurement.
{"formula": "Y2Si2O7", "space_group": "C2/m", "property": "point defect", "of": {"defect": "interstitial Y"}, "method": {"name": "r²SCAN supercell at one k-point, searched from several starting structures in PBEsol, corrected for its size, and set against HSE06's band edges", "program": "VASP 6.6.1, with our DFT code for the band edges and the permittivity, and pydefect 0.10.1 for the correction", "known_error": "This sort of defect wasn't checked systematically, but donors' levels deeper than 0.1 eV were 0.4 eV from measured ones on average, and anion vacancies' 0.6 eV; formation energies were 0.5 eV off for Schottky and Frenkel pairs, nearly all in halides, and a like calculation of neutral oxygen vacancies was 0.8 eV off."}, "notes": ["Charges from +3 to −3 were calculated, in a supercell of 66 atoms whose images lie 9.5 Å apart. There, at one mean-value k-point, away from Γ, VASP relaxed 16 defect structures with PBEsol, and then, with r²SCAN, the best at each charge that the defect held. A relaxation stops, often at its first step in the second functional, once it is predicted to gain under 4 meV more in the first or 8 meV in the second, and that gain is counted. One that runs out of steps may have up to 50 meV left. The size correction (after Kumagai and Oba) uses a static permittivity of 8.1 to 9.4 by axis.", "Each charge's spin was chosen in PBEsol, at a k-point that splits degenerate levels, so a higher one may be the true one. Only its likeliest places were calculated, so a lower one may have been missed. Only the nearest neighbours are listed, so longer bonds may be left out.", "The remaining notes are on the crystal's structure and ground state.", "The gap in r²SCAN is typically 20 to 30% too narrow, by our tests."], "caution": "Some of these results are doubtful; see the notes after them.", "structure": {"cell": {"a": 6.884, "b": 8.992, "c": 4.732, "beta": 101.8}, "sites": [["Y", "4g", 0, 0.3065, 0], ["Si", "4i", 0.2179, 0, 0.4128], ["O", "2c", 0, 0, 0.5], ["O", "4i", 0.3798, 0, 0.7144], ["O", "8j", 0.2357, 0.1489, 0.2224]], "relaxed_in": "r²SCAN", "starting_structure": "a measured one from the Crystallography Open Database"}, "values": {"stable_charges": null, "transition_levels": null, "formation_energy_with_fermi_level_at_valence_band_top_eV": null, "formation_energy_with_fermi_level_in_mid_gap_eV": null}, "ground_state": {"method": "r²SCAN", "program": "our DFT code", "energy_above_hull_meV_per_atom": 0, "magnetic_order": "none"}, "notes_on_the_results": {"notes": ["The band edges are HSE06's, by our DFT code, 6.6 eV apart. Aligned by the mean electrostatic potential, HSE06's valence-band top lies 0.82 eV below r²SCAN's, and its conduction-band bottom 0.33 eV above r²SCAN's, whose gap is 5.44 eV with the supercell's settings. Unless it is said below, a deep level stays put while those edges move, so its depth changes by that edge's shift.", "The defect's levels aren't settled, since at a charge of −1 and −3 the whole cell rearranged. Started from the same rearrangement, the perfect supercell gains nothing that matters in PBEsol, so the rearrangement is the defect's own, and reaches too far for this cell.", "The study goes on without counting those runs of the defect, so none of the numbers below is settled. As the Fermi level rises through the gap, the defect's charge goes from +3 to +2, then +1, then 0. (+3/+2) lies 3.55 eV above the valence-band top and 3.05 eV below the conduction-band bottom. (+2/+1) lies 4.65 eV above the valence-band top and 1.95 eV below the conduction-band bottom. (+1/0) lies 6.06 eV above the valence-band top and 0.53 eV below the conduction-band bottom.", "At a charge of +3, it has 7 O at 2.20 to 2.41 Å. At a charge of +2, with one unpaired electron and 91% of the atoms' spin on three Y, it has 7 O at 2.25 to 2.43 Å. At a charge of +1, it has 7 O at 2.30 to 2.48 Å, and 2 Y atoms have moved 0.6 to 0.7 Å away from it. At a charge of 0, with one unpaired electron and 53% of the atoms' spin on one Y, it has 7 O at 2.35 to 2.58 Å, and one Y atom has moved 0.8 Å away from it.", "Formation energy, not settled: 2.33 eV with the Fermi level in mid-gap (−7.57 eV at the valence-band top and 6.69 eV at the conduction-band bottom), under the conditions of growth that favour the defect most, with a chemical potential, counted from the element at 0 K, of −2.98 eV for Y, in equilibrium with elemental Si and solid Y₂SiO₅ from the Materials Project. Under the conditions that favour it least, it costs 5.59 eV more. Where the energy is below zero, the defect would form until it had moved the Fermi level.", "At a charge of +2 the defect can capture a hole from the valence-band top, which frees 3.55 eV. Its luminescence isn't settled, since its levels aren't, so these numbers are only for information. The atoms then move, by 3.2 amu^½ Å in mass-weighted distance, and give 0.98 eV to phonons, so the emission peaks at 2.56 eV. Of that relaxation, 0.43 eV is the correction for the cell's size, mostly for the ions' polarisation beyond it. The motion and its forces are only those within the cell. By the forces that set off that motion, the phonons' mean energy is 68 meV, and so the Huang–Rhys factor is 15. That makes the band 0.61 eV wide at half its height in the cold, and 0.65 eV at 300 K. The two states' parabolas cross 1.7 eV up, which is the classical barrier to capture without light. Any error in HSE06's gap passes into these energies.", "At a charge of −1 and −3 at least one starting structure didn't settle, or rearranged the whole cell, and is left out.", "These further numbers aren't settled. States at a charge of −1 and −3 aren't counted, since the whole cell rearranged. If they are counted, then by r²SCAN's own states, at +3, +2, +1, 0, −1, −2 and −3, (+1/−1) lies 0.83 eV below the conduction-band bottom, and the uncounted state at a charge of −3 misses being stable by 0.83 eV."]}, "run_times": {"this_property": ["Our DFT code, r²SCAN single point (11 atoms, 75 k-points): 4 s on 4 vCPUs (AMD EPYC).", "Our DFT code, HSE06 single point with band energies (11 atoms, 36 k-points, bands at 2 k-points): 18 s on 16 vCPUs (AMD EPYC).", "Our DFT code, r²SCAN single point with band energies (11 atoms, 150 k-points, bands at 4 k-points): 4 s on 4 vCPUs (AMD EPYC).", "Our DFT code, r²SCAN DFPT Γ-point phonons, permittivity and Born charges with their ground state (11 atoms, 75 k-points, 75-point k-mesh for the density and further k-points of its own for the field's response): 20 s on 16 vCPUs (AMD EPYC).", "pydefect, finite-size charge corrections, 25 runs: 2 to 4 s each on 4 vCPUs (AMD EPYC), summing to 71 s.", "Its runs, timed or not, include those on the perfect crystal, and any on an element, but not those behind its hull of competing phases."]}}